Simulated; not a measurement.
{"formula": "Mo2FeGaN", "space_group": "P4/mmm", "property": "magnetocrystalline anisotropy and orbital moments", "method": {"name": "r²SCAN with spin–orbit coupling, in the projected form, by second variation, summed by tetrahedra", "program": "dft", "known_error": "On 20 ferromagnetic metals in our tests, given their measured structures and orders, it had the measured easy direction for 16 and the anisotropy constant within a factor of two for 10, but another order can reverse its sign. r²SCAN has no unique form for spins that can tilt. On 60 random magnets with small cells, in the DFT code but with smearing, older PAW data and coarser k-meshes, the spin–orbit part in its multicollinear form, which we trust less, differed from the projected form's by a median of 21%, and had the other sign for 6. In the projected form, second variation came within 10% of self-consistent runs for 56 of the 58 of those that had both."}, "notes": ["The anisotropy is for 0 K, and includes the dipolar energy. We haven't tested the orbital moments against measurements.", "The remaining notes are on the crystal's structure and ground state.", "r²SCAN can give a metal moments that are too large, or that the real one lacks, and can choose the wrong order."], "caution": "Some of these results are doubtful; see the notes after them.", "values": {"anisotropy_constant_MJ_per_m3": -0.099, "anisotropy_energy_meV_per_magnetic_atom": -0.039, "easy_plane_at_right_angles_to": "c", "direction_is_clear_of_the_k_point_error": true, "field_that_turns_it_out_of_the_plane_T": 0.89, "spin_magnetisation_T": 0.28, "orbital_moments_μB": {"spins along c": {"Mo": 0.004, "Fe": 0.06}, "spins along [110]": {"Mo": 0.01, "Fe": 0.037}}}, "structure": {"cell": {"a": 4.104, "c": 3.768}, "sites": [["Mo", "2e", 0, 0.5, 0.5], ["Fe", "1a", 0, 0, 0], ["Ga", "1c", 0.5, 0.5, 0], ["N", "1b", 0, 0, 0.5]], "relaxed_in": "r²SCAN", "starting_structure": "a calculated one from the Alexandria database"}, "ground_state": {"method": "r²SCAN", "program": "dft", "energy_above_hull_meV_per_atom": 171, "magnetic_order": "ferromagnetic", "kind_of_order_is_decided_in_this_method": false}, "notes_on_the_results": {"notes": ["Spin–orbit coupling is added to the collinear state by second variation. In r²SCAN the spin moments within atomic spheres are Mo −0.13, Fe 1.91, Ga −0.03 μB.", "The spins lie in the plane at right angles to c. Along c they cost 0.0392 meV per magnetic atom more, so K = −0.099 MJ/m³, to within about 0.029 from the k-points and how they are summed.", "In meV per magnetic atom, the energy along [110] less that along c is made of −0.056 from spin–orbit coupling in second variation with smearing, +0.015 from removing the smearing and +0.002 from the dipolar fields between the atoms (without a sample's shape). Half the change in each element's spin–orbit energy is Mo −0.124, Fe +0.075, Ga −0.008, N −0.001. That splits what two elements cause together equally between them, and would add up to the first part if second order were exact.", "Orbital moments are means over a site's atoms, projected on orthogonalised (Löwdin) atomic orbitals, in second variation, and positive where parallel to the atom's spin.", "As a magnet it has no easy axis, and so no magnetic hardness.", "The elements' parts nearly cancel, so second variation may be far off a self-consistent result.", "The dipolar part is summed over the spin density of the run without spin–orbit coupling. It leaves out each atom's field on itself, taking an atom to be all the points that lie nearest to it. With touching spheres as the atoms, it would be −0.006 meV per magnetic atom, in place of +0.002.", "In its projected form, r²SCAN sees the spin density only along the direction that is being tested, so a tilt of the spins away from that direction has no exchange field.", "The finest k-mesh has 18,522 points. The directions' energies are summed on it by tetrahedra, which have no smearing but converge more slowly with the k-mesh. The density, the spin and orbital moments and the elements' shares have a Gaussian smearing of 0.1 eV. The PAW data and the cutoff, of 561 eV, are the defaults of the DFT code.", "The remaining notes are on the crystal's structure and ground state.", "The magnetic order is undecided, since the lowest states are too close to rank with confidence."]}, "run_times": {"this_property": ["r²SCAN single point (5 atoms, 686 k-points, spin-polarised): 9 s on 4 vCPUs (Intel Xeon).", "NumPy and SciPy, dipolar sum over the spin density: 1 s on 4 vCPUs (Intel Xeon).", "r²SCAN single point with force-theorem magnetic anisotropy, continued from the converged state, 2 runs (5 atoms, 686 k-points, spin-polarised): 59 s (5,488-point k-mesh for the non-self-consistent bands) and 2.3 min (18,522-point k-mesh for the non-self-consistent bands) on 4 vCPUs (Intel Xeon).", "Together these used 14 vCPU-minutes."]}}